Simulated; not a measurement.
{"material": "amorphous Si₀.₈La₀.₂O₁.₉ on 4H-SiC", "family": "amorphous insulators on GaN and silicon carbide", "design": {"channel": "4H-SiC", "host": "Si", "guest": "La", "share": 0.2, "nitrogen": 0}, "what": "one cell of amorphous Si₀.₈La₀.₂O₁.₉", "formula": "La8O76Si32", "method": "Quenched from the melt with the learned potential PET-MAD, which also gave the vibrations, and relaxed with its cell in r²SCAN (our DFT code). The gap with vibrations is from one snapshot, so its difference from the gap at rest is noisy. A gap is at Γ. It passes over one filled level for every 20 anions, and up to as many empty ones that are spread over fewer than ten atoms. The optical permittivity is from r²SCAN in VASP.", "check_against_measurements": {"summary": "Barriers for holes were compared with 18 photoemission values from three groups, mostly of simple oxides on GaN. A change of insulator within one group's values was 0.63 eV off, against 1.03 eV for predicting no change, but among the metal oxides alone it was hardly better than predicting no change. Barriers for electrons failed the same check (1.6 eV off, no better than no change), and oxynitrides, the interface's own dipole and the other properties are unchecked.", "properties": {"barrier for holes": {"bar": "missed, with an error in a change of 0.63 eV, where 0.5 was allowed and predicting no change gives 1.03", "least_change_taken_as_resolved": "0.65 eV"}}, "failed": {"barrier for electrons": "an error in a change of 1.63 eV, against a bar of 0.50 and 1.60 for predicting no change"}}, "caveats": ["The hybrid's gaps of these glasses can miss those of real films by about 2 eV either way. Silica's is 9.9 eV against a measured 8.9 (Afanas'ev and Stesmans, 2000), and MgO's barriers on GaN are 2.3 eV for holes and 0.1 for electrons, against a measured 1.2 and 2.8 (Supardan and colleagues, 2019)."], "caution": "Some of these results are doubtful; see the notes after them.", "quench_ps": 13.8, "partly_crystallised": false, "density_g_cm3": 3.185, "optical_permittivity_zz": 2.58, "gap_ev": {"r2scan": 5.115, "hse06": 6.181, "dielectric_dependent_pbe0": 8.28, "dielectric_dependent_pbe0_with_vibrations": 7.98}, "cations": {"La": {"anions_around": 6.875, "median_bond_angstrom": 2.586}, "Si": {"anions_around": 4.031, "median_bond_angstrom": 1.625}}, "largest_force_left_ev_angstrom": 0.117, "structure_from_learned_potential": {"lattice_angstrom": [[11.923, 0.0, 0.0], [0.0, 11.923, 0.0], [0.0, 0.0, 11.923]], "sites_fractional": [["La", 0.8866, 0.0037, 0.5416], ["O", 0.7709, 0.0269, 0.9312], ["O", 0.6628, 0.4066, 0.1431], ["O", 0.3832, 0.9754, 0.6261], ["O", 0.5625, 0.3376, 0.3387], ["O", 0.0261, 0.918, 0.8214], ["Si", 0.1399, 0.8184, 0.5527], ["La", 0.2586, 0.4147, 0.2835], ["O", 0.2936, 0.3626, 0.8058], ["Si", 0.5509, 0.8745, 0.3733], ["O", 0.2354, 0.459, 0.0816], ["O", 0.0356, 0.4829, 0.5073], ["Si", 0.5375, 0.2244, 0.8341], ["Si", 0.5108, 0.8214, 0.8611], ["O", 0.5475, 0.8085, 0.1804], ["O", 0.9663, 0.1761, 0.0789], ["O", 0.7974, 0.5671, 0.0651], ["Si", 0.1002, 0.1728, 0.4406], ["O", 0.4921, 0.1432, 0.5423], ["O", 0.0075, 0.2742, 0.4291], ["Si", 0.2641, 0.7508, 0.1308], ["La", 0.8951, 0.8032, 0.7534], ["O", 0.7987, 0.1874, 0.4439], ["O", 0.2342, 0.79, 0.2576], ["La", 0.3522, 0.3208, 0.9994], ["Si", 0.1527, 0.5497, 0.0242], ["O", 0.0168, 0.5362, 0.025], ["O", 0.2896, 0.1622, 0.1284], ["O", 0.8744, 0.2615, 0.2517], ["O", 0.5765, 0.4089, 0.5298], ["O", 0.5958, 0.9726, 0.2825], ["O", 0.1848, 0.5404, 0.8909], ["O", 0.8019, 0.8231, 0.5406], ["O", 0.3752, 0.3328, 0.4714], ["Si", 0.3051, 0.9141, 0.7196], ["Si", 0.599, 0.4093, 0.662], ["O", 0.3766, 0.6711, 0.1384], ["O", 0.1012, 0.6939, 0.511], ["O", 0.7441, 0.5642, 0.2738], ["Si", 0.0163, 0.4527, 0.6352], ["Si", 0.8931, 0.4914, 0.0077], ["O", 0.1182, 0.0614, 0.9618], ["Si", 0.8189, 0.9214, 0.0059], ["O", 0.1112, 0.0413, 0.1791], ["O", 0.7312, 0.414, 0.6976], ["O", 0.9385, 0.9614, 0.0615], ["Si", 0.8794, 0.2834, 0.3872], ["La", 0.3478, 0.018, 0.9927], ["O", 0.9718, 0.3287, 0.6719], ["O", 0.1388, 0.4714, 0.6901], ["La", 0.6176, 0.1517, 0.3821], ["Si", 0.9877, 0.2617, 0.7932], ["Si", 0.9674, 0.2929, 0.1547], ["Si", 0.7123, 0.7336, 0.4961], ["O", 0.0278, 0.8801, 0.5944], ["Si", 0.6971, 0.5383, 0.1508], ["O", 0.5965, 0.009, 0.6898], ["O", 0.612, 0.9086, 0.8654], ["Si", 0.0963, 0.0285, 0.828], ["Si", 0.5091, 0.0187, 0.592], ["Si", 0.5011, 0.7075, 0.1033], ["O", 0.1683, 0.6727, 0.0772], ["Si", 0.0322, 0.0568, 0.0709], ["O", 0.39, 0.8797, 0.8241], ["O", 0.4173, 0.1628, 0.8425], ["O", 0.4197, 0.844, 0.3703], ["O", 0.0464, 0.1394, 0.7654], ["O", 0.7678, 0.6102, 0.4806], ["O", 0.1884, 0.188, 0.3319], ["O", 0.4409, 0.3595, 0.1602], ["O", 0.4969, 0.7603, 0.9791], ["O", 0.5671, 0.9539, 0.4853], ["O", 0.5567, 0.2997, 0.9445], ["O", 0.6435, 0.7771, 0.3856], ["O", 0.5258, 0.7229, 0.774], ["O", 0.1654, 0.5594, 0.3442], ["Si", 0.8083, 0.5108, 0.7545], ["O", 0.5862, 0.6047, 0.114], ["O", 0.4286, 0.5106, 0.3629], ["Si", 0.0671, 0.5902, 0.427], ["Si", 0.2222, 0.1025, 0.231], ["O", 0.7304, 0.9163, 0.1123], ["O", 0.9479, 0.6048, 0.3584], ["O", 0.2839, 0.8602, 0.0561], ["O", 0.0805, 0.343, 0.1947], ["O", 0.2272, 0.0101, 0.7817], ["O", 0.9216, 0.5415, 0.6848], ["O", 0.2297, 0.8181, 0.6615], ["O", 0.2986, 0.0031, 0.287], ["O", 0.7341, 0.6279, 0.7532], ["O", 0.2133, 0.8792, 0.4547], ["O", 0.6151, 0.2026, 0.1862], ["O", 0.0808, 0.3412, 0.8601], ["O", 0.8499, 0.4805, 0.8788], ["Si", 0.8275, 0.5441, 0.3787], ["Si", 0.6005, 0.9312, 0.1476], ["O", 0.5364, 0.3029, 0.7191], ["O", 0.8332, 0.4108, 0.4079], ["O", 0.5227, 0.0036, 0.0684], ["O", 0.6125, 0.7068, 0.5851], ["Si", 0.6873, 0.0097, 0.8026], ["O", 0.0294, 0.059, 0.4363], ["Si", 0.1772, 0.4295, 0.8129], ["Si", 0.2895, 0.8784, 0.3432], ["Si", 0.6051, 0.6449, 0.703], ["La", 0.3312, 0.2381, 0.6338], ["O", 0.8317, 0.812, 0.9314], ["O", 0.8737, 0.2456, 0.8588], ["O", 0.5446, 0.5244, 0.7084], ["O", 0.7982, 0.975, 0.7274], ["La", 0.7475, 0.2174, 0.9991], ["O", 0.1747, 0.1917, 0.5508], ["O", 0.8884, 0.3678, 0.0661], ["Si", 0.4797, 0.4097, 0.4295], ["Si", 0.5651, 0.3279, 0.1993], ["O", 0.6481, 0.1442, 0.8309]]}, "structure_after_r2scan": {"lattice_angstrom": [[11.31, -0.258, 0.184], [-0.258, 12.217, 0.084], [0.184, 0.084, 12.18]], "sites_fractional": [["La", 0.8573, 0.9895, 0.5326], ["O", 0.7557, 0.0011, 0.9188], ["O", 0.5996, 0.4886, 0.2137], ["O", 0.4202, 0.0146, 0.6445], ["O", 0.5304, 0.3256, 0.3504], ["O", 0.0379, 0.9212, 0.8117], ["Si", 0.1419, 0.8348, 0.5486], ["La", 0.2527, 0.4328, 0.3257], ["O", 0.2742, 0.3508, 0.7982], ["Si", 0.5649, 0.8709, 0.3987], ["O", 0.2033, 0.4794, 0.1451], ["O", 0.0592, 0.4922, 0.5285], ["Si", 0.518, 0.2121, 0.8464], ["Si", 0.5106, 0.8185, 0.834], ["O", 0.5165, 0.8518, 0.1629], ["O", 0.934, 0.1416, 0.0753], ["O", 0.7685, 0.5189, 0.0641], ["Si", 0.0921, 0.1654, 0.4237], ["O", 0.5238, 0.1409, 0.4942], ["O", 0.0323, 0.2885, 0.4152], ["Si", 0.2712, 0.7569, 0.1096], ["La", 0.9054, 0.797, 0.7437], ["O", 0.7982, 0.2216, 0.4189], ["O", 0.2603, 0.7806, 0.2407], ["La", 0.299, 0.3152, 0.0259], ["Si", 0.1439, 0.5473, 0.0518], ["O", 0.0013, 0.5324, 0.0381], ["O", 0.309, 0.1401, 0.122], ["O", 0.915, 0.2759, 0.2376], ["O", 0.5741, 0.3931, 0.5459], ["O", 0.6408, 0.9488, 0.3036], ["O", 0.2019, 0.4968, 0.9366], ["O", 0.792, 0.7898, 0.5628], ["O", 0.3518, 0.3274, 0.5051], ["Si", 0.3202, 0.9385, 0.7129], ["Si", 0.5795, 0.3866, 0.6767], ["O", 0.3917, 0.6852, 0.0913], ["O", 0.107, 0.7035, 0.5505], ["O", 0.7903, 0.607, 0.2567], ["Si", 0.0152, 0.4622, 0.6515], ["Si", 0.8816, 0.4692, 0.0059], ["O", 0.1186, 0.0708, 0.9516], ["Si", 0.8171, 0.9015, 0.9874], ["O", 0.104, 0.0314, 0.1659], ["O", 0.7148, 0.397, 0.7173], ["O", 0.9468, 0.9374, 0.0331], ["Si", 0.9002, 0.3044, 0.3673], ["La", 0.4046, 0.0132, 0.0115], ["O", 0.9816, 0.3325, 0.6746], ["O", 0.1181, 0.5013, 0.7346], ["La", 0.635, 0.163, 0.3323], ["Si", 0.9781, 0.2559, 0.7897], ["Si", 0.9755, 0.2656, 0.1178], ["Si", 0.6968, 0.7046, 0.5125], ["O", 0.0239, 0.8946, 0.5829], ["Si", 0.6974, 0.574, 0.1633], ["O", 0.6566, 0.0686, 0.6588], ["O", 0.6149, 0.8926, 0.7774], ["Si", 0.1019, 0.0368, 0.822], ["Si", 0.5472, 0.0458, 0.5792], ["Si", 0.5192, 0.7468, 0.0812], ["O", 0.1661, 0.6782, 0.0636], ["Si", 0.0288, 0.043, 0.0567], ["O", 0.3862, 0.879, 0.8137], ["O", 0.3874, 0.1676, 0.8872], ["O", 0.426, 0.8589, 0.3799], ["O", 0.0589, 0.1492, 0.7615], ["O", 0.7481, 0.5903, 0.4698], ["O", 0.1857, 0.1719, 0.3145], ["O", 0.4092, 0.3644, 0.1745], ["O", 0.5312, 0.8164, 0.9647], ["O", 0.5937, 0.9404, 0.5082], ["O", 0.5727, 0.2941, 0.9339], ["O", 0.6299, 0.7582, 0.4078], ["O", 0.4985, 0.694, 0.7955], ["O", 0.1876, 0.5924, 0.3744], ["Si", 0.792, 0.4996, 0.7637], ["O", 0.628, 0.6735, 0.1081], ["O", 0.4261, 0.4996, 0.3979], ["Si", 0.0828, 0.6089, 0.4591], ["Si", 0.2221, 0.0876, 0.2189], ["O", 0.7415, 0.8903, 0.1064], ["O", 0.9622, 0.6319, 0.3946], ["O", 0.2838, 0.871, 0.0438], ["O", 0.1131, 0.28, 0.1025], ["O", 0.2374, 0.0304, 0.7659], ["O", 0.9008, 0.5365, 0.6791], ["O", 0.248, 0.8547, 0.6376], ["O", 0.3006, 0.992, 0.2713], ["O", 0.7101, 0.6061, 0.7711], ["O", 0.1983, 0.8697, 0.4291], ["O", 0.6308, 0.2768, 0.173], ["O", 0.0566, 0.3367, 0.8706], ["O", 0.8533, 0.473, 0.877], ["Si", 0.8413, 0.5624, 0.372], ["Si", 0.6297, 0.9387, 0.1685], ["O", 0.5147, 0.2715, 0.723], ["O", 0.8635, 0.4321, 0.3722], ["O", 0.5951, 0.0557, 0.122], ["O", 0.5907, 0.6691, 0.6012], ["Si", 0.6979, 0.0092, 0.7834], ["O", 0.9898, 0.0718, 0.4146], ["Si", 0.1655, 0.4232, 0.8305], ["Si", 0.295, 0.8716, 0.3295], ["Si", 0.5768, 0.6152, 0.7214], ["La", 0.2939, 0.2186, 0.6518], ["O", 0.8206, 0.7951, 0.9152], ["O", 0.8521, 0.22, 0.8398], ["O", 0.5147, 0.4933, 0.7257], ["O", 0.824, 0.9736, 0.7229], ["La", 0.7275, 0.1948, 0.9976], ["O", 0.1651, 0.1573, 0.5329], ["O", 0.8886, 0.341, 0.0436], ["Si", 0.4695, 0.3927, 0.4564], ["Si", 0.5412, 0.3666, 0.2183], ["O", 0.6003, 0.1023, 0.8492]]}, "notes_on_the_results": {"known_limit": "Against 12 measured cases on GaN and SiC, ten of this method's conduction edges were within about 0.8 eV, as often high as low. MgO's was about 3 eV too low, and that of an oxide of Al and Ti 1.5 eV too high. So a change in the barrier for electrons between insulators was no better than predicting none. "}, "run_times": ["r²SCAN and HSE06 on the channel's crystal in our DFT code (8 atoms): 8 s on 16 vCPUs (Intel Xeon).", "melt, quench and vibrations of the glass with PET-MAD, 6 runs (116 atoms): 2,178 to 2,872 s each on 4 vCPUs (AMD EPYC).", "r²SCAN relaxation of the glass in our DFT code, 6 runs (116 atoms): 149 to 492 s each on 16 vCPUs (AMD EPYC).", "levels of the glass in our DFT code, once with HSE06 and twice with dielectric-dependent PBE0, 6 runs (116 atoms): 288 to 485 s each on 16 vCPUs (AMD EPYC, Intel Xeon).", "melt and quench of the insulator on the channel with PET-MAD, 10 runs (296 atoms): 1,077 to 1,782 s each on 16 vCPUs (AMD EPYC).", "r²SCAN relaxation of the stack in our DFT code, 10 runs (392 atoms): 260 to 759 s each on 16 vCPUs (AMD EPYC, Intel Xeon)."]}